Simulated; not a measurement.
{"formula": "CaGeF6", "space_group": "P312", "property": "Bader charges", "method": {"name": "r²SCAN, with Bader's analysis of the density", "program": "our DFT code", "known_error": "In our tests on over 100 crystals, our DFT code's and VASP's mean charges of an element differed by 0.01 e in the median, and by about 0.3 e at most, in perchlorates, where our DFT code's match a calculation with all the electrons."}, "notes": ["A Bader charge is not an oxidation state: in a salt it's usually smaller, and in an alloy it also counts how the atoms share the space.", "Our own script averages the atoms' charges, and gives any maximum of the density on a bond between two like atoms of a non-metal or metalloid to those atoms.", "The remaining notes are on the crystal's structure and ground state.", "The gap of a halide in r²SCAN is typically 25 to 35% too narrow, by our tests."], "caution": "The crystal's structure or ground state is in some doubt; see the notes after the results.", "structure": {"cell": {"a": 5.081, "c": 4.849}, "sites": [["Ca", "1a", 0, 0, 0], ["Ge", "1d", "1/3", "2/3", 0.5], ["F", "6l", 0.0474, 0.3768, 0.2833]], "relaxed_in": "r²SCAN", "starting_structure": "a calculated one from the Alexandria database"}, "values": {"mean_charges_e": {"Ca": 1.73, "Ge": 2.82, "F": -0.76}, "mean_basin_volumes_Å3": {"Ca": 12.1, "Ge": 5.4, "F": 15.0}}, "ground_state": {"method": "r²SCAN", "program": "our DFT code", "energy_above_hull_meV_per_atom": 7, "magnetic_order": "none"}, "notes_on_the_results": {"notes": ["The remaining notes are on the crystal's structure and ground state.", "The crystal lies 7 meV per atom above another structure of this formula, one built by analogy with a form of CaSnF₆, in space group R-3."]}, "run_times": {"this_property": ["Our DFT code, r²SCAN single point with Bader charges (8 atoms, 8×8×8 k-mesh): 12 s on 4 vCPUs (Intel Xeon)."]}}